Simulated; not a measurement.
{"formula": "SrAl2As2", "space_group": "P6_3/mmc", "property": "vacancy", "of": {"defect": "Sr vacancy", "charge": 0}, "method": {"name": "r²SCAN supercell, relaxed in a fixed cell", "program": "dft", "known_error": "In 25 pure metals the vacancy's energy was 0.3 eV from the measured one on average and up to 1.1 eV off, and five vacancies other than O's in compounds with a gap were 0.2 to 1.1 eV too low; no alloy or metallic compound was checked, and of magnetic compounds only two oxides, whose O vacancies were 0.3 and 0.9 eV too high."}, "notes": ["It is in a supercell of 70 atoms that repeats every 10.7 Å.", "In the compound the chemical potential of Sr is at most its element's, and wherever it is lower, the vacancy costs less by as much.", "This functional tends to spread holes that may really be localised, with a distortion and a deep level, and no starting structure was made to localise a single one.", "Only the neutral defect was calculated, though in a crystal with a gap a charged one may cost less."], "caution": "Some of these results are doubtful; see the notes after them.", "structure": {"cell": {"a": 4.036, "c": 17.564}, "sites": [["Sr", "2a", 0, 0, 0], ["Al", "4f", "1/3", "2/3", 0.1766], ["As", "4f", "1/3", "2/3", 0.6192]], "relaxed_in": "r²SCAN", "starting_structure": "a guess, made by putting other elements into another crystal's structure, and relaxing or resizing it with learned potentials"}, "values": {"formation_energy_with_its_atom_put_in_its_element_eV": 2.51, "the_same_with_no_atom_moved_eV": 2.8, "element_as": "fcc Sr (space group Fm-3m, ferromagnetic in r²SCAN, unlike the real metal; the moments lower that metal by about 8 meV per Sr atom)", "change_of_net_moment_muB": 0.0}, "ground_state": {"method": "r²SCAN", "program": "dft", "energy_above_hull_meV_per_atom": 48, "magnetic_order": "none"}, "notes_on_the_results": {"notes": ["Relaxing moves the nearest atoms: 6 As by 0.02 Å outwards.", "The crystal's gap in r²SCAN is 0.45 eV, and the vacancy leaves 2.0 holes in the valence band or near it. Electrons or holes crowd the band of so small a cell, and an estimate of that, 0.69 eV, has been taken off the energy. Even so, the vacancy's energy can lie 0.5 eV from a lone one's.", "A learned potential (PET-OMat) gave DFT its first guess, and found no other low minimum by pushing the atoms around this vacancy. Two further starting structures for DFT had a new bond between two of the vacancy's anions. Those gave no clearly lower form.", "The remaining notes are on the crystal's structure and ground state.", "Another structure of this formula, one built by analogy with a form of SrGa₂As₂, in space group P2/m, lies 7 meV per atom below the crystal.", "In r²SCAN, a gap as narrow as this crystal's is often half the real one, or less."]}, "run_times": {"this_property": ["The learned potential PET-OMat, relaxations of a supercell with a vacancy (69 atoms, 1 defect position): 41 s on 16 vCPUs (AMD EPYC).", "r²SCAN relaxation in a fixed cell, 4 runs (18 k-points): from 18 s (70 atoms, 5 steps) to 2.5 min (69 atoms, 9 steps) on 16 vCPUs, summing to 5.0 min.", "r²SCAN single point, 8 runs (69 atoms): from 24 s (18 k-points) to 4.0 min (18 k-points, spin-polarised) on 16 vCPUs, summing to 11 min.", "r²SCAN single point, 2 runs (10 atoms): 10 s (126 k-points) and 12 s (336 k-points) on 4 vCPUs (Intel Xeon).", "Together these used 4.5 vCPU-hours.", "Its runs, timed or not, include those on the perfect crystal, but not any shared ones behind its element's energy."]}}